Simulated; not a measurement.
{"formula": "HfPtCuGa", "space_group": "F-43m", "property": "plasma frequency and Fermi velocity", "method": {"name": "r²SCAN", "program": "The DFT code and BoltzTraP2 26.3.1", "known_error": "In our tests on 28 metals, its plasma frequencies missed the measured ones by 13% in the median and were mostly too high, most of all in the magnets Fe and FeSn, at 1.7 and 2.6 times the measured."}, "notes": ["BoltzTraP2 interpolated the bands from 286 irreducible k-points. The sums over the Fermi surface are at 300 K, without spin–orbit coupling. The plasma frequency is Drude's, unscreened. All electrons are taken to have one mean free path λ, which isn't calculated. Correlations that make electrons heavier are left out."], "values": {"plasma_frequency_eV": 3.27, "rms_fermi_velocity_1e5_m_per_s": 4.59, "resistivity_times_mean_free_path_1e-16_ohm_m2": 21.7}, "structure": {"cell": {"a": 6.294}, "sites": [["Hf", "4a", 0, 0, 0], ["Pt", "4c", 0.25, 0.25, 0.25], ["Cu", "4d", 0.75, 0.75, 0.75], ["Ga", "4b", 0.5, 0.5, 0.5]], "relaxed_in": "r²SCAN", "starting_structure": "a calculated one from the Alexandria database"}, "ground_state": {"method": "r²SCAN", "program": "dft", "energy_above_hull_meV_per_atom": 117, "magnetic_order": "none"}, "notes_on_the_results": {"notes": ["On their own k-mesh, these sums have 0.30 states per eV and atom at the Fermi level."]}, "run_times": {"this_property": ["r²SCAN single point with band energies, 5 runs (4 atoms, 9×9×9 k-mesh): from 17 s (bands at 56 k-points) to 23 s (bands at 320 k-points) on 4 vCPUs (Intel Xeon), summing to 1.7 min.", "BoltzTraP2, band interpolation and Boltzmann transport, 3 runs (4 atoms, 3 bands): from 5 s (56 irreducible k-points) to 9 s (286 irreducible k-points) on 4 vCPUs (AMD EPYC), summing to 19 s.", "Together these used 8.1 vCPU-minutes."]}}